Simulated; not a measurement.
{"formula": "PrRu3B2", "space_group": "P6/mmm", "property": "Mössbauer parameters", "of": {"nucleus": "99Ru"}, "method": {"name": "r²SCAN", "program": "our DFT code", "known_error": "In our tests its isomer shifts missed 11 measured ones by 0.06 mm/s on average, of a range of 1.9."}, "notes": ["The parameters are for atoms at rest. Velocities are for the γ ray of 89.4 keV. The coupling is eQVzz, for the excited level's tabulated quadrupole moment Q of +231 mb (Stone, IAEA, INDC(NDS)-0833, 2021).", "The isomer shift is against Ru metal, from the density at the nucleus by a straight line that is fitted to the measured shifts of 11 sites. Four of those are complex ions, which we calculated in salts of our own choice. We haven't compared this nucleus's calculated couplings with measured ones. Any hyperfine field from the 4f moments of Pr is left out.", "Where the asymmetry is near 1, the signs and Vzz's axis say little.", "The remaining notes are on the crystal's structure and ground state.", "Pr is calculated as trivalent, with its 4f electrons held in the core, so their moment and levels are left out. Its PAW file is pslibrary's, regenerated with an added f projector that was set by agreement with VASP."], "structure": {"cell": {"a": 5.555, "c": 3.034}, "sites": [["Pr", "1a", 0, 0, 0], ["Ru", "3g", 0.5, 0, 0.5], ["B", "2c", "1/3", "2/3", 0]], "relaxed_in": "r²SCAN", "starting_structure": "a measured one from the Crystallography Open Database"}, "values": {"sites": {"Ru": {"isomer_shift_mm_per_s": -0.2, "quadrupole_coupling_mm_per_s": 0.5, "Vzz_1e21_V_per_m2": 6.41, "asymmetry": 0.99}}}, "ground_state": {"method": "r²SCAN", "program": "our DFT code", "energy_above_hull_meV_per_atom": 52, "magnetic_order_without_4f_moments": "none"}, "notes_on_the_results": {"notes": ["At Ru the asymmetry is so near 1 that the quadrupole coupling and Vzz have no sign.", "By Löwdin's projections, Ru's d orbitals hold 7.24 electrons, and dxy + dx²−y² − (dxz + dyz)/2 − dz² is −0.36, with z along the axis of Vzz. These counts move charge from anions to cations, so they compare only between sites with like neighbours, and to about 0.03 electron. A positive imbalance makes Vzz more positive, but uneven p orbitals, which aren't counted, often outweigh it."]}, "run_times": {"this_property": ["Our DFT code, r²SCAN single point with electric field gradients, 2 runs (6 atoms): 15 s (3,024 k-points) and 26 s (6,075 k-points) on 4 vCPUs (AMD EPYC).", "Our DFT code, r²SCAN single point (6 atoms, 1,296 k-points): 12 s on 4 vCPUs (AMD EPYC).", "Together these used 3.5 vCPU-minutes."]}}